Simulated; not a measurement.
{"formula": "HgIn2S4", "space_group": "Fd-3m", "property": "spin–orbit splittings at the band edges", "method": {"name": "r²SCAN with spin–orbit coupling", "program": "dft", "known_error": "In our tests on 11 semiconductors with no atom heavier than tellurium, r²SCAN's split-off energies were typically 5% under the measured ones (in Carrier and Wei, arXiv:cond-mat/0403409), while its gaps are usually too narrow, and its spin splittings have had only one test against measurement (Sakano et al., arXiv:1205.3005)."}, "notes": ["The bands, and so the gap, were made self-consistent with spin–orbit coupling, with no atom moved.", "The crystal has an inversion, which with time reversal keeps every level twofold, so no band's spins are split.", "Coordinates of k are in the reciprocal axes of the conventional cell."], "caution": "The crystal's structure or ground state is in some doubt; see the notes after the results.", "structure": {"origin_choice": 2, "cell": {"a": 10.943}, "sites": [["Hg", "8a", 0.125, 0.125, 0.125], ["In", "16d", 0.5, 0.5, 0.5], ["S", "32e", 0.2601, 0.2601, 0.2601]], "relaxed_in": "r²SCAN", "starting_structure": "a measured one from the Crystallography Open Database"}, "values": {"r²SCAN_gap_without_the_coupling_eV": 0.93, "r²SCAN_gap_with_the_coupling_eV": 0.93, "valence_top_at": "near k = (0.54, 0.54, 0)", "conduction_bottom_at": "Γ", "valence_spin_splitting_meV": 0, "valence_spin_splitting_coefficient_α_eV_Å": 0, "conduction_spin_splitting_meV": 0, "conduction_spin_splitting_coefficient_α_eV_Å": 0}, "measured": ["Measured: band gap 2.0 eV (spinel).", "Measured: band gap 2.0 eV (spinel, 300 K, direct, optical)."], "ground_state": {"method": "r²SCAN", "program": "dft", "energy_above_hull_meV_per_atom": 0, "magnetic_order": "none"}, "notes_on_the_results": {"notes": ["Without the coupling, neither edge is a threefold level that lies clear of the other bands, so no split-off energy is given.", "The remaining notes are on the crystal's structure and ground state.", "Learned potentials relaxed some other structures of this formula and put them higher, and DFT didn't calculate them, so one may still be lower.", "Without spin–orbit coupling, a narrow gap in r²SCAN of a compound of Sb, Te, Hg or Tl can be too wide as well as too narrow."]}, "run_times": {"this_property": ["r²SCAN+SOC single point with band energies (14 atoms, 4×4×4 k-mesh, with a search for the band edges over many further k-points): 20 s on 16 vCPUs (Intel Xeon)."]}}